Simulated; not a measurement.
{"formula": "Zr3TiGa2", "space_group": "Cmmm", "property": "magnetic ground state among collinear orders", "method": {"name": "r²SCAN", "program": "dft", "known_error": "On metals with no moment on V to Ni or in an f shell in our tests, it told rightly whether a magnet has a net moment or is an antiferromagnet in 4 of 7, gave moments to 7 of 18 that have no magnetic order, and made weak magnets' moments several times too large. Its competing phases and elements may have used any of our builds. Put on one zero, their energies agreed within 0.13 meV per atom in nine of ten, but about one magnetic run in fifty ended in another state."}, "notes": ["The moments are spins alone, and a site's is that within a sphere whose radius is about 0.4 of its atom's shortest bond.", "r²SCAN can give a metal moments that are too large, or that the real one lacks, and can choose the wrong order."], "caution": "Some of these results are doubtful; see the notes after them.", "values": {"magnetic_order": "antiferromagnetic", "kind_of_order_is_decided_in_this_method": true, "net_moment_μB_per_formula_unit": 0.0, "site_moments_μB": {"Ti": [1.27, -1.27], "Ga": [0.04, -0.04]}, "list_of_orders": [{"order": "the ground state's order (spins opposed in all of the Ti–Ti pairs at 3.76 Å, none at 4.42 Å and none at 7.30 Å)", "energy_meV_per_magnetic_atom": -30}, {"order": "spins opposed in none of the Ti–Ti pairs at 3.76 Å, all at 4.42 Å and half at 7.30 Å", "energy_meV_per_magnetic_atom": -8.4}, {"order": "spins opposed in all of the Ti–Ti pairs at 3.76 Å, none at 4.42 Å and all at 7.30 Å", "energy_meV_per_magnetic_atom": -6.4}, {"order": "parallel spins", "energy_meV_per_magnetic_atom": 0}]}, "structure": {"cell": {"a": 4.412, "b": 14.004, "c": 3.743}, "sites": [["Zr", "2a", 0, 0, 0], ["Zr", "4i", 0, 0.3259, 0], ["Ti", "2c", 0.5, 0, 0.5], ["Ga", "4j", 0, 0.1527, 0.5]], "relaxed_in": "r²SCAN", "starting_structure": "a calculated one from the Alexandria database"}, "ground_state": {"method": "r²SCAN", "program": "dft", "energy_above_hull_meV_per_atom": 84}, "notes_on_the_results": {"notes": ["By their coarse meshes of k-points, the list's energies can be several meV off.", "Spins are opposed in all of the Ti–Ti pairs at 3.74 Å and in none at 4.41 Å. The spins form alternating (001) layers, 3.7 Å apart.", "This is the lowest state found from seven collinear starts. The list's distances and energies, per Ti, are from rougher runs with fewer k-points, on the structure relaxed from parallel spins. With the two compared states relaxed and with the full k-points, this state lies 34 meV per Ti below parallel spins. The list leaves out further states, from +15.7 up."]}}